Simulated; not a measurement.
{"formula": "Na3GdBr6", "space_group": "P2_1/c", "property": "orbital make-up of the electronic states", "method": {"name": "r²SCAN+rVV10, with Löwdin's projections of the states", "program": "our DFT code", "known_error": "In our tests on 61 crystals, our DFT code and VASP agreed within 0.05 eV on a centre and 1 point on a share nine times in ten, but another choice of orbitals often changes a share by 10 to 60% of itself, and typically moves a centre by 0.1 eV, or by 0.3 for an early metal's d and 0.7 for a metal's p."}, "notes": ["Our DFT code projects the states on free atoms' orbitals, made orthogonal by Löwdin's method, and our own script averages over energy, so counts and shares are approximate.", "A shell's centre is the mean energy of the middle 80% of its filled states, over all its element's atoms, and its marks are the means around their 10% and 90% points. Its count includes its share of the bonds, so a formally empty shell has one too.", "r²SCAN puts Gd's filled 4f states about 3 eV too high, and its empty ones too low.", "Energies are from the valence-band top, and states are counted down to −12 eV, or −17 for Gd 5d and Br 4p. A shell may have gaps between its marks, so its centre is a mean and needn't be a level. Weight in a distant band can pull a mark far out, and the centre too.", "The shares of the highest filled and the lowest empty state are means over any states that are degenerate with them. Those within 0.3 eV can differ, since a flatter band nearby can outweigh that state.", "The rest of the states lies in shells that aren't named, such as most elements' outer s, or in no orbital, as between the atoms. Most metals' empty p shells aren't projected on, so their neighbours' counts and shares take in part of that weight.", "The d shell of Gd is wide enough to take in part of the neighbours' states, so its weight in the filled states can be too high.", "These states are calculated without spin–orbit coupling, which would split Br 4p and Gd 4f.", "The remaining notes are on the crystal's structure and ground state.", "The gap of a halide in r²SCAN+rVV10 is typically 25 to 35% too narrow, by our tests.", "r²SCAN+rVV10 can choose the wrong magnetic order, or give one to a crystal that really has none."], "caution": "The crystal's structure or ground state is in some doubt; see the notes after the results.", "structure": {"cell": {"a": 7.068, "b": 7.68, "c": 12.685, "beta": 122.8}, "sites": [["Na", "2a", 0, 0, 0], ["Na", "4e", 0.2037, 0.0966, 0.7426], ["Gd", "2d", 0.5, 0, 0.5], ["Br", "4e", 0.1029, 0.1793, 0.4282], ["Br", "4e", 0.2555, 0.6862, 0.4219], ["Br", "4e", 0.4072, 0.0593, 0.2558]], "relaxed_in": "r²SCAN+rVV10", "starting_structure": "a calculated one from the Materials Project"}, "values": {"filled_shells": {"Gd 5d": {"electrons_per_atom": 1.7, "centre_eV": null, "lower_mark_eV": null, "upper_mark_eV": -1.0}, "Gd 4f": {"electrons_per_atom": 7.1, "centre_eV": -3.65, "lower_mark_eV": -3.7, "upper_mark_eV": -3.6}, "Br 4p": {"electrons_per_atom": 5.5, "centre_eV": -1.19, "lower_mark_eV": -2.3, "upper_mark_eV": -0.3}}, "shares_within_0.3_eV_of_the_valence_band_top_percent": {"Br 4p": 98, "Gd 5d": 1, "Gd 4f": 1, "the rest": 1}, "shares_within_0.3_eV_of_the_conduction_band_bottom_percent": {"Gd 4f": 98, "Br 4p": 1, "the rest": 1}, "shares_of_the_highest_filled_state_percent": {"Br 4p": 98, "Gd 4f": 1, "the rest": 1}, "shares_of_the_lowest_empty_state_percent": {"Gd 4f": 99, "the rest": 1}, "other_spins_edge_below_the_valence_band_top_eV": 0.11, "other_spins_edge_above_the_conduction_band_bottom_eV": 1.07, "top_and_bottom_have_opposite_spins": true}, "ground_state": {"method": "r²SCAN+rVV10", "program": "our DFT code", "energy_above_hull_meV_per_atom": 19, "magnetic_order": "ferromagnetic", "kind_of_order_is_decided_in_this_method": false}, "notes_on_the_results": {"notes": ["Part of Gd 5d lies far down, among the s bands, which pull its lower mark down to −13.3 eV, and can pull its centre too, which comes out at −2.93 eV, so neither is given as a value.", "The remaining notes are on the crystal's structure and ground state.", "The magnetic order is undecided, since the lowest states are too close to rank with confidence. The spins lie 7.1 Å or more apart and hardly couple, so they would be paramagnetic at all but the lowest temperatures.", "The gap depends on the order: in r²SCAN+rVV10 and on the same k-points, another state, with opposed spins and no net moment, has a gap that is 0.05 eV wider."]}, "run_times": {"this_property": ["Our DFT code, r²SCAN+rVV10 single point with density of states (20 atoms, 48 k-points, 384-point k-mesh for the density of states, spin-polarised): 2.0 min on 16 vCPUs (AMD EPYC)."]}}